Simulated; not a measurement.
{"material": "amorphous Mg₀.₇Hf₀.₃O₀.₉₅N₀.₂₄ on 4H-SiC", "family": "amorphous insulators on GaN and silicon carbide", "design": {"channel": "4H-SiC", "host": "Mg", "guest": "Hf", "share": 0.3, "nitrogen": 0.2}, "what": "one cell of amorphous Mg₀.₇Hf₀.₃O₀.₉₅N₀.₂₄", "formula": "Hf17Mg40N14O53", "method": "Quenched from the melt with the learned potential PET-MAD, which also gave the vibrations, and relaxed with its cell in r²SCAN (our DFT code). The gap with vibrations is from one snapshot, so its difference from the gap at rest is noisy. A gap is at Γ. It passes over one filled level for every 20 anions, and up to as many empty ones that are spread over fewer than ten atoms. The optical permittivity is from r²SCAN in VASP.", "check_against_measurements": {"summary": "Barriers for holes were compared with 18 photoemission values from three groups, mostly of simple oxides on GaN. A change of insulator within one group's values was 0.63 eV off, against 1.03 eV for predicting no change, but among the metal oxides alone it was hardly better than predicting no change. Barriers for electrons failed the same check (1.6 eV off, no better than no change), and oxynitrides, the interface's own dipole and the other properties are unchecked.", "properties": {"barrier for holes": {"bar": "missed, with an error in a change of 0.63 eV, where 0.5 was allowed and predicting no change gives 1.03", "least_change_taken_as_resolved": "0.65 eV"}}, "failed": {"barrier for electrons": "an error in a change of 1.63 eV, against a bar of 0.50 and 1.60 for predicting no change"}}, "known_limit": "Against 12 measured cases on GaN and SiC, ten of this method's conduction edges were within about 0.8 eV, as often high as low. MgO's was about 3 eV too low, and that of an oxide of Al and Ti 1.5 eV too high. So a change in the barrier for electrons between insulators was no better than predicting none.", "caveats": ["By our own rule, a cell is partly crystallised if its cations' strongest Bragg peak is over half a perfect crystal's. Glassy ones have 0.15 to 0.4 of it, and some lie between.", "The hybrid's gaps of these glasses can miss those of real films by about 2 eV either way. Silica's is 9.9 eV against a measured 8.9 (Afanas'ev and Stesmans, 2000), and MgO's barriers on GaN are 2.3 eV for holes and 0.1 for electrons, against a measured 1.2 and 2.8 (Supardan and colleagues, 2019)."], "quench_ps": 14.4, "partly_crystallised": true, "density_g_cm3": 5.794, "optical_permittivity_zz": 3.839, "gap_ev": {"r2scan": 3.407, "hse06": 4.159, "dielectric_dependent_pbe0": 4.976, "dielectric_dependent_pbe0_with_vibrations": 4.766}, "cations": {"Hf": {"anions_around": 6.059, "median_bond_angstrom": 2.115}, "Mg": {"anions_around": 5.125, "median_bond_angstrom": 2.095}}, "largest_force_left_ev_angstrom": 0.042, "structure_from_learned_potential": {"lattice_angstrom": [[11.375, 0.0, 0.0], [0.0, 11.375, 0.0], [0.0, 0.0, 11.375]], "sites_fractional": [["Mg", 0.5273, 0.6129, 0.3403], ["O", 0.545, 0.0552, 0.9761], ["Mg", 0.0931, 0.3887, 0.3312], ["O", 0.0628, 0.1471, 0.9379], ["Mg", 0.9795, 0.5377, 0.79], ["Hf", 0.9739, 0.2748, 0.8463], ["O", 0.6517, 0.5927, 0.4619], ["Mg", 0.195, 0.9027, 0.6785], ["Mg", 0.7626, 0.4663, 0.7802], ["Mg", 0.2796, 0.1357, 0.3012], ["Mg", 0.5392, 0.5938, 0.5882], ["O", 0.4722, 0.1862, 0.7656], ["O", 0.5221, 0.3718, 0.325], ["O", 0.0816, 0.8568, 0.5532], ["Mg", 0.4319, 0.006, 0.1329], ["Mg", 0.0596, 0.3923, 0.5909], ["Mg", 0.2109, 0.4532, 0.911], ["O", 0.3015, 0.2136, 0.9284], ["Hf", 0.8322, 0.3009, 0.2574], ["Mg", 0.8552, 0.2999, 0.5436], ["N", 0.7455, 0.866, 0.8197], ["Mg", 0.6369, 0.9242, 0.6844], ["O", 0.41, 0.5201, 0.4952], ["O", 0.1866, 0.8539, 0.8585], ["O", 0.6215, 0.9701, 0.5047], ["Mg", 0.1782, 0.687, 0.8371], ["O", 0.3253, 0.6307, 0.9629], ["Mg", 0.6593, 0.7877, 0.4791], ["O", 0.5715, 0.7584, 0.6358], ["O", 0.4659, 0.814, 0.1138], ["Mg", 0.4131, 0.8087, 0.6646], ["O", 0.0729, 0.356, 0.9932], ["O", 0.1647, 0.5091, 0.521], ["Mg", 0.8585, 0.0564, 0.6721], ["O", 0.2689, 0.4037, 0.0738], ["O", 0.5562, 0.3344, 0.575], ["O", 0.6878, 0.0905, 0.694], ["N", 0.8086, 0.4425, 0.3688], ["O", 0.3899, 0.5809, 0.2253], ["Hf", 0.2565, 0.2629, 0.7564], ["Mg", 0.3449, 0.7765, 0.2435], ["N", 0.7417, 0.9035, 0.0782], ["N", 0.2403, 0.076, 0.738], ["Mg", 0.7851, 0.5687, 0.233], ["Mg", 0.6627, 0.6954, 0.7864], ["Mg", 0.2705, 0.5514, 0.3781], ["Mg", 0.8748, 0.8259, 0.1705], ["Hf", 0.4021, 0.3271, 0.4628], ["Hf", 0.5145, 0.6327, 0.0762], ["Mg", 0.2358, 0.5845, 0.1037], ["O", 0.7934, 0.1246, 0.9487], ["O", 0.454, 0.9034, 0.8071], ["Mg", 0.6506, 0.149, 0.85], ["O", 0.9894, 0.3529, 0.1968], ["O", 0.6383, 0.6528, 0.2021], ["Hf", 0.8363, 0.5742, 0.501], ["O", 0.515, 0.7908, 0.3628], ["O", 0.8261, 0.6327, 0.8072], ["Mg", 0.7595, 0.0423, 0.3829], ["Hf", 0.0764, 0.6983, 0.272], ["O", 0.5254, 0.449, 0.0681], ["N", 0.3598, 0.4248, 0.7853], ["O", 0.9092, 0.216, 0.6947], ["O", 0.7734, 0.8561, 0.3371], ["Hf", 0.9195, 0.8452, 0.4481], ["Hf", 0.3867, 0.0563, 0.8669], ["O", 0.0514, 0.678, 0.7153], ["Hf", 0.1799, 0.2334, 0.0513], ["Mg", 0.5581, 0.192, 0.2875], ["N", 0.8816, 0.4614, 0.6317], ["O", 0.2813, 0.3597, 0.332], ["O", 0.6549, 0.3291, 0.8628], ["Mg", 0.6528, 0.3944, 0.4343], ["Mg", 0.0078, 0.1271, 0.4256], ["O", 0.9948, 0.9297, 0.0491], ["Mg", 0.0105, 0.0343, 0.1926], ["O", 0.3208, 0.6709, 0.7135], ["Mg", 0.4317, 0.5901, 0.8324], ["Hf", 0.9668, 0.4815, 0.0647], ["N", 0.5509, 0.6968, 0.9205], ["Mg", 0.1596, 0.8769, 0.0374], ["Mg", 0.68, 0.0762, 0.0983], ["O", 0.2834, 0.2822, 0.5835], ["O", 0.6836, 0.2382, 0.1666], ["Mg", 0.6109, 0.8688, 0.9507], ["O", 0.9251, 0.6489, 0.1554], ["Hf", 0.521, 0.3572, 0.75], ["Hf", 0.8926, 0.7795, 0.7334], ["O", 0.2011, 0.7501, 0.1375], ["Hf", 0.4638, 0.9607, 0.4189], ["N", 0.0316, 0.8827, 0.2989], ["Hf", 0.848, 0.9602, 0.9431], ["O", 0.0861, 0.575, 0.9453], ["O", 0.8925, 0.1268, 0.2812], ["O", 0.9612, 0.9516, 0.7794], ["O", 0.1732, 0.0847, 0.4327], ["Mg", 0.6281, 0.8429, 0.2209], ["O", 0.4006, 0.2015, 0.1793], ["O", 0.3304, 0.9558, 0.2862], ["Mg", 0.6711, 0.3588, 0.036], ["O", 0.1489, 0.1346, 0.1883], ["O", 0.5955, 0.5264, 0.7354], ["O", 0.8872, 0.423, 0.9004], ["N", 0.8164, 0.7601, 0.5774], ["Mg", 0.2911, 0.1009, 0.561], ["O", 0.7158, 0.2177, 0.4297], ["O", 0.1351, 0.5323, 0.2379], ["N", 0.4394, 0.149, 0.4382], ["Hf", 0.405, 0.3793, 0.1803], ["O", 0.7987, 0.4388, 0.118], ["O", 0.3094, 0.9748, 0.0095], ["Hf", 0.1916, 0.8991, 0.4136], ["O", 0.5778, 0.0202, 0.2503], ["Mg", 0.1072, 0.0136, 0.8477], ["O", 0.8906, 0.0207, 0.5042], ["N", 0.2224, 0.7256, 0.3824], ["Mg", 0.104, 0.6725, 0.542], ["Mg", 0.6026, 0.1523, 0.5563], ["Mg", 0.2925, 0.5169, 0.6347], ["Mg", 0.3751, 0.8067, 0.9467], ["N", 0.1092, 0.3633, 0.7644], ["O", 0.0078, 0.2952, 0.4554], ["N", 0.9675, 0.663, 0.4162], ["N", 0.3362, 0.919, 0.5424]]}, "structure_after_r2scan": {"lattice_angstrom": [[11.289, -0.306, -0.211], [-0.306, 11.335, 0.205], [-0.211, 0.205, 11.328]], "sites_fractional": [["Mg", 0.5297, 0.6105, 0.3346], ["O", 0.5545, 0.0604, 0.9824], ["Mg", 0.0846, 0.3926, 0.3509], ["O", 0.1187, 0.1574, 0.8913], ["Mg", 0.9931, 0.5287, 0.8009], ["Hf", 0.979, 0.2645, 0.852], ["O", 0.6391, 0.5928, 0.4713], ["Mg", 0.1645, 0.9172, 0.687], ["Mg", 0.7652, 0.4652, 0.7861], ["Mg", 0.2732, 0.141, 0.3042], ["Mg", 0.5194, 0.5977, 0.5917], ["O", 0.5048, 0.1726, 0.7471], ["O", 0.5152, 0.378, 0.3279], ["O", 0.0756, 0.8504, 0.5495], ["Mg", 0.4331, 0.0252, 0.1249], ["Mg", 0.029, 0.3742, 0.5977], ["Mg", 0.2327, 0.4576, 0.9037], ["O", 0.341, 0.2169, 0.9174], ["Hf", 0.8262, 0.305, 0.2804], ["Mg", 0.8264, 0.2609, 0.5734], ["N", 0.7691, 0.8767, 0.8032], ["Mg", 0.6394, 0.9326, 0.683], ["O", 0.3941, 0.5136, 0.4962], ["O", 0.2324, 0.8447, 0.8384], ["O", 0.6163, 0.9747, 0.5086], ["Mg", 0.1993, 0.681, 0.8192], ["O", 0.3341, 0.6284, 0.9629], ["Mg", 0.6524, 0.7845, 0.4843], ["O", 0.5655, 0.7613, 0.6366], ["O", 0.4604, 0.8206, 0.108], ["Mg", 0.4063, 0.8146, 0.6765], ["O", 0.0582, 0.3053, 0.0184], ["O", 0.1428, 0.4913, 0.505], ["Mg", 0.8829, 0.0454, 0.6828], ["O", 0.2637, 0.396, 0.0653], ["O", 0.5487, 0.338, 0.5759], ["O", 0.7215, 0.1213, 0.675], ["N", 0.79, 0.4594, 0.3576], ["O", 0.3782, 0.5795, 0.2275], ["Hf", 0.2404, 0.2529, 0.7634], ["Mg", 0.3461, 0.771, 0.2524], ["N", 0.7502, 0.9228, 0.073], ["N", 0.258, 0.0712, 0.7338], ["Mg", 0.7789, 0.5713, 0.2117], ["Mg", 0.6733, 0.6983, 0.7786], ["Mg", 0.2655, 0.5523, 0.3769], ["Mg", 0.8542, 0.8291, 0.1852], ["Hf", 0.3924, 0.3301, 0.4653], ["Hf", 0.5099, 0.645, 0.0657], ["Mg", 0.2209, 0.5925, 0.0929], ["O", 0.8408, 0.1313, 0.9057], ["O", 0.4961, 0.9247, 0.7907], ["Mg", 0.6718, 0.1576, 0.8384], ["O", 0.9864, 0.3367, 0.2182], ["O", 0.6349, 0.6655, 0.2011], ["Hf", 0.8264, 0.5688, 0.4983], ["O", 0.5041, 0.7903, 0.3601], ["O", 0.837, 0.6308, 0.8094], ["Mg", 0.7484, 0.0413, 0.3963], ["Hf", 0.0576, 0.698, 0.2634], ["O", 0.5239, 0.4595, 0.0751], ["N", 0.3641, 0.4169, 0.7846], ["O", 0.9592, 0.2055, 0.6833], ["O", 0.7607, 0.8597, 0.3392], ["Hf", 0.9143, 0.8428, 0.4451], ["Hf", 0.4017, 0.0563, 0.8498], ["O", 0.0594, 0.6687, 0.7101], ["Hf", 0.2132, 0.2168, 0.0427], ["Mg", 0.5563, 0.2008, 0.2951], ["N", 0.8556, 0.4417, 0.6277], ["O", 0.2695, 0.3591, 0.329], ["O", 0.657, 0.3306, 0.8728], ["Mg", 0.6477, 0.3989, 0.4436], ["Mg", 0.9993, 0.1264, 0.4317], ["O", 0.0216, 0.9576, 0.0327], ["Mg", 0.9862, 0.0531, 0.1868], ["O", 0.328, 0.6521, 0.7029], ["Mg", 0.4435, 0.5898, 0.8276], ["Hf", 0.9834, 0.4499, 0.0737], ["N", 0.5724, 0.6967, 0.918], ["Mg", 0.1691, 0.934, 0.1433], ["Mg", 0.6808, 0.0793, 0.115], ["O", 0.2761, 0.2807, 0.5875], ["O", 0.6783, 0.2417, 0.1712], ["Mg", 0.6061, 0.8779, 0.9391], ["O", 0.9101, 0.6746, 0.1532], ["Hf", 0.5205, 0.3553, 0.7532], ["Hf", 0.9086, 0.773, 0.7277], ["O", 0.2081, 0.7647, 0.1276], ["Hf", 0.4594, 0.9628, 0.4168], ["N", 0.0273, 0.8865, 0.2848], ["Hf", 0.8633, 0.9599, 0.9405], ["O", 0.1006, 0.559, 0.954], ["O", 0.8717, 0.118, 0.2856], ["O", 0.0038, 0.9354, 0.7754], ["O", 0.1646, 0.0827, 0.4317], ["Mg", 0.614, 0.8471, 0.2226], ["O", 0.3846, 0.2088, 0.1724], ["O", 0.3174, 0.9552, 0.2778], ["Mg", 0.6639, 0.3657, 0.0436], ["O", 0.1518, 0.1129, 0.175], ["O", 0.5949, 0.5273, 0.7373], ["O", 0.8986, 0.4111, 0.8994], ["N", 0.8169, 0.7525, 0.575], ["Mg", 0.2937, 0.0995, 0.5603], ["O", 0.7028, 0.2205, 0.4286], ["O", 0.1095, 0.5329, 0.2148], ["N", 0.431, 0.1506, 0.4346], ["Hf", 0.3985, 0.3925, 0.1838], ["O", 0.8097, 0.4371, 0.1146], ["O", 0.2938, 0.9953, 0.0106], ["Hf", 0.1903, 0.8942, 0.4176], ["O", 0.5701, 0.0244, 0.2525], ["Mg", 0.1374, 0.9848, 0.8937], ["O", 0.8894, 0.0114, 0.5112], ["N", 0.2141, 0.7221, 0.3797], ["Mg", 0.1036, 0.6623, 0.5334], ["Mg", 0.586, 0.159, 0.5662], ["Mg", 0.2732, 0.4921, 0.6349], ["Mg", 0.3149, 0.8145, 0.9932], ["N", 0.1137, 0.3831, 0.7682], ["O", 0.9662, 0.2904, 0.4492], ["N", 0.961, 0.665, 0.4115], ["N", 0.3346, 0.9184, 0.5376]]}, "run_times": ["r²SCAN and HSE06 on the channel's crystal in our DFT code (8 atoms): 8 s on 16 vCPUs (Intel Xeon).", "melt, quench and vibrations of the glass with PET-MAD, 6 runs (124 atoms): 1,098 to 3,305 s each on 4 vCPUs (AMD EPYC, Intel Xeon).", "r²SCAN relaxation of the glass in our DFT code, 6 runs (124 atoms): 151 to 532 s each on 16 vCPUs (AMD EPYC, Intel Xeon).", "levels of the glass in our DFT code, once with HSE06 and twice with dielectric-dependent PBE0, 6 runs (124 atoms): 414 to 1,135 s each on 16 vCPUs (AMD EPYC, Intel Xeon).", "melt and quench of the insulator on the channel with PET-MAD, 10 runs (288 atoms): 795 to 2,026 s each on 16 vCPUs (AMD EPYC, Intel Xeon).", "r²SCAN relaxation of the stack in our DFT code, 10 runs (384 atoms): 211 to 414 s each on 16 vCPUs (AMD EPYC, Intel Xeon)."]}